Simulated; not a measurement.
{"formula": "Ba3Br2F4", "space_group": "I4/mmm", "property": "refractive index and optical absorption", "method": {"name": "r²SCAN by independent particles, moved to HSE06's gap, without excitons, local fields, phonons or spin–orbit coupling", "program": "dft", "known_error": "In our tests on 54 crystals with direct gaps over 1.2 eV, it missed the refractive index measured below the gap by 3% on average, while Abbe numbers were about a quarter too high, and absorption near the edge was often only half the measured."}, "notes": ["The onsets rest on HSE06's gap, which is too narrow in such halides, and leave out excitons, which lower a real edge and so take back part of that error. In our tests on five, that gap lay from 1.5 eV under the measured edge of absorption to 0.3 above it.", "Coordinates of k are in the reciprocal axes of the conventional cell.", "The remaining notes are on the crystal's structure and ground state.", "The gap of a halide in r²SCAN is typically 25 to 35% too narrow, by our tests."], "caution": "Some of these results are doubtful; see the notes after them.", "values": {"refractive_index_at_long_wavelengths": 1.7, "electronic_permittivity": 2.88, "refractive_index_at_589_nm": 1.72, "refractive_index_at_589_nm_by_polarisation": {"across c": 1.72, "along c": 1.7}, "birefringence_at_long_wavelengths": 0.018, "birefringence_at_589_nm": 0.02, "abbe_number": 48, "onset_of_direct_absorption_at_1_per_μm_eV": 6.49, "onset_above_band_gap_eV": 0.25, "onset_of_direct_absorption_at_10_per_μm_eV": 7.09, "direct_absorption_at_589_nm_per_μm": 0, "efficiency_of_an_ideal_solar_cell_0.5_μm_thick_by_direct_absorption_percent": 0.0}, "structure": {"cell": {"a": 4.458, "c": 21.348}, "sites": [["Ba", "2a", 0, 0, 0], ["Ba", "4e", 0, 0, 0.3599], ["Br", "4e", 0, 0, 0.1973], ["F", "8g", 0, 0.5, 0.0705]], "relaxed_in": "r²SCAN", "starting_structure": "a calculated one, made by putting other elements into a structure from the Materials Project or the Crystallography Open Database and relaxing it with the learned potential PET-OMat"}, "ground_state": {"method": "r²SCAN", "program": "dft", "energy_above_hull_meV_per_atom": 5, "magnetic_order": "none"}, "notes_on_the_results": {"notes": ["Every transition is moved up by 0.68 eV, which makes the least direct gap 6.24 eV, as in HSE06. That is also its band gap.", "The transition across r²SCAN's least direct gap, at the zone-boundary point k = (0, 0, 1), is forbidden or nearly so: its Kane energy 2|p|²/m is under 0.01 eV. The first transition at that point whose mean Kane energy is 1 eV or more lies 0.72 eV higher.", "Some polarisation reaches 1 per μm at 6.47 eV, and at 6.62 eV all of them do, a spread of 0.15 eV. By axis, it is first reached at 6.47 eV across c and 6.62 eV along c.", "Up to 13 eV, the mean ε₂, smoothed by 0.1 eV, has peaks of 5.5 at 8.2 eV, 4.1 at 9.0 eV and 3.0 at 11.6 eV.", "Spin–orbit coupling, which is left out, narrows the least direct gap by 0.20 eV, and may move the onsets by as much."]}, "run_times": {"this_property": ["HSE06 single point with band energies (9 atoms, 25 k-points, bands at 5 k-points): 10 s on 16 vCPUs (AMD EPYC).", "r²SCAN single point with independent-particle optics (9 atoms, 100 k-points, 50-point k-mesh for the optics, 94 bands, k·p interpolation between the k-points): 49 s on 4 vCPUs (AMD EPYC).", "r²SCAN single point with independent-particle optics (9 atoms, 100 k-points, 1 k-point for the optics, 41 empty bands): 13 s on 4 vCPUs (AMD EPYC).", "Together these used 6.8 vCPU-minutes."]}}